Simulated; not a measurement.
{"formula": "Pb4(BO3)2(SO4)", "space_group": "P2_1/c", "property": "relaxed structure and ground state", "method": {"name": "r²SCAN", "program": "dft", "spin_orbit_shift_from": {"band gap": "r²SCAN+SOC", "formation energy": "r²SCAN+SOC"}, "in_general": "The crystal is relaxed with density functional theory in a plane-wave PAW code, using r²SCAN, a meta-GGA functional, with spin. DFT starts from a learned potential's guess (PET-MAD or PET-OMat) where that lies near the starting structure, and from the starting structure too where the guess goes far. A few collinear magnetic orders are tried wherever a moment survives, and the relaxation keeps the starting symmetry unless such an order lowers it. All this is at 0 K, for perfectly ordered crystals, without zero-point energy, spin–orbit coupling, a Hubbard U or long-range dispersion forces.", "caveats": ["The edges weren't searched for, so the gap with spin–orbit coupling may be narrower."]}, "structure": {"cell": {"a": 6.983, "b": 15.913, "c": 9.572, "beta": 109.64}, "sites": [["Pb", "4e", 0.0023, 0.1816, 0.4241], ["Pb", "4e", 0.138, 0.062, 0.7944], ["Pb", "4e", 0.35, 0.0682, 0.2014], ["Pb", "4e", 0.4535, 0.6718, 0.9118], ["B", "4e", 0.2044, 0.2447, 0.2267], ["B", "4e", 0.267, 0.5025, 1.0003], ["S", "4e", 0.289, 0.6326, 0.5109], ["O", "4e", 0.0594, 0.2015, 0.7439], ["O", "4e", 0.0925, 0.5961, 0.5051], ["O", "4e", 0.1819, 0.5095, 0.8475], ["O", "4e", 0.2316, 0.0676, 0.5736], ["O", "4e", 0.257, 0.2445, 0.1014], ["O", "4e", 0.2835, 0.1828, 0.3337], ["O", "4e", 0.2983, 0.7236, 0.5514], ["O", "4e", 0.3173, 0.624, 0.3649], ["O", "4e", 0.3904, 0.5667, 0.0764], ["O", "4e", 0.4569, 0.5898, 0.6287]], "relaxed_in": "r²SCAN", "starting_structure": "a measured one from the Crystallography Open Database", "before_relaxation": {"space_group": "P2_1/c", "cell": {"a": 6.936, "b": 15.878, "c": 9.605, "beta": 110.77}, "sites": [["Pb", "4e", 0.0065, 0.1779, 0.4249], ["Pb", "4e", 0.1447, 0.0603, 0.7964], ["Pb", "4e", 0.3497, 0.0714, 0.2047], ["Pb", "4e", 0.4379, 0.6756, 0.9053], ["B", "4e", 0.2041, 0.2479, 0.2257], ["B", "4e", 0.263, 0.5039, 0.9989], ["S", "4e", 0.2847, 0.6338, 0.512], ["O", "4e", 0.0576, 0.1973, 0.7388], ["O", "4e", 0.0853, 0.5986, 0.4966], ["O", "4e", 0.1791, 0.5066, 0.8438], ["O", "4e", 0.2309, 0.0648, 0.5754], ["O", "4e", 0.2607, 0.2471, 0.1042], ["O", "4e", 0.2796, 0.1848, 0.3329], ["O", "4e", 0.2956, 0.7232, 0.5596], ["O", "4e", 0.3177, 0.631, 0.369], ["O", "4e", 0.3844, 0.5701, 0.0724], ["O", "4e", 0.4489, 0.589, 0.6284]]}}, "values": {"volume_Å3_per_atom": 14.73, "density_g_per_cm3": 6.91, "formation_energy_eV_per_atom": -1.805, "cohesive_energy_eV_per_atom": 5.04, "band_gap_eV": 3.49, "least_direct_gap_eV": 3.62, "formation_energy_with_spin_orbit_eV_per_atom": -1.729, "band_gap_with_spin_orbit_eV": 3.23, "magnetic_order": "none"}, "measured": ["Measured at 294 K: a = 6.936 Å, b = 15.878 Å, c = 9.605 Å and β = 110.77° (Ruan et al., Journal of Solid State Chemistry, 2018; COD 1561146). The relaxed volume is 1.3% larger. In the measured cell, the relaxed fractional coordinates put every atom within 0.12 Å of its measured place."], "notes_on_the_results": {"notes": ["Relaxed Pb₄(BO₃)₂(SO₄): space group P2_1/c, 68 atoms in the primitive cell, 14.73 Å³ per atom, 6.91 g/cm³", "Neighbours: Pb1 has 7 O at 2.32 to 3.05 Å [1 more O at 3.29 Å]. Pb2 has 5 O (3 at 2.30 to 2.42 and 2 at 2.71 to 2.94 Å) [1 more O at 3.20 Å]. Pb3 has 6 O (3 at 2.29 to 2.44 and 3 at 2.75 to 2.96 Å) [1 more O at 3.09 Å]. Pb4 has 6 O at 2.44 to 3.01 Å [1 more O at 3.14 Å]. B1 and B2 have 3 O at 1.37 to 1.39 Å. S has 4 O (1 at 1.47, 1 at 1.48 and 2 at 1.49 Å). O1 has 1 B at 1.38 Å and 3 Pb (1 at 2.30, 1 at 2.66 and 1 at 2.97 Å). O2 and O8 have 1 S at 1.47 to 1.48 Å and 1 Pb at 2.75 to 2.94 Å (S–O–Pb 130 to 139°). O3 and O9 have 1 B at 1.38 to 1.39 Å and 2 Pb at 2.29 to 2.44 Å. O4 and O6 have 1 B at 1.38 to 1.39 Å and 3 Pb at 2.35 to 2.72 Å. O5 has 1 B at 1.37 Å and 3 Pb (1 at 2.32, 1 at 2.46 and 1 at 2.96 Å). O7 has 1 S at 1.49 Å and 2 Pb at 2.59 and 2.66 Å. O10 has 1 S at 1.49 Å and 3 Pb (1 at 2.71, 1 at 2.78 and 1 at 3.01 Å). The shortest Pb–B distance is 2.89 Å and Pb–Pb 3.59 Å.", "Formation energy: −1.805 eV per atom, from fcc Pb (space group Fm-3m), α-rhombohedral B (space group R-3m), orthorhombic S₈ (space group Fddd) and O₂ molecules.", "Magnetism: no moments survive from a start with parallel spins.", "Band gap (r²SCAN): 3.49 eV, indirect, from the zone-boundary point k = (0, 0.5, 0.5) to Γ. The least direct gap is 3.62 eV, at Γ. Here k is in the reciprocal axes of the conventional cell.", "Band gap in r²SCAN, with spin–orbit coupling: 3.23 eV, against 3.49 eV without it. The edges weren't searched for, so the gap with it may be narrower. With it the least direct gap is 3.36 eV.", "In r²SCAN the coupling raises the formation energy by 0.076 eV per atom, to −1.729."]}, "run_times": {"this_calculation": ["The learned potential PET-MAD, first guess at the structure, which DFT may not use (68 atoms): 17 s on 4 vCPUs (Intel Xeon).", "r²SCAN single point, 2 runs (68 atoms): 16 s (8 k-points) and 42 s (12 k-points, spin-polarised) on 16 vCPUs.", "r²SCAN relaxation, 2 runs (68 atoms): 56 s (40 k-points, 2 steps) and 69 s (12 k-points, 10 steps) on 16 vCPUs.", "r²SCAN single point with band energies, 2 runs (68 atoms, 12 k-points): 39 s (bands at 25 k-points) and 45 s (bands at 49 k-points) on 16 vCPUs (AMD EPYC).", "r²SCAN+SOC single point with band energies (68 atoms, 8 k-points, bands at 14 k-points): 99 s on 16 vCPUs (Intel Xeon).", "Together these used 99 vCPU-minutes."]}}